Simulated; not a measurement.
{"formula": "Cs3AsS4", "space_group": "Pnma", "property": "point defect", "of": {"defect": "Ho on Cs's site", "site": ["Cs", "8d", 0.0373, 0.5391, 0.2956]}, "method": {"name": "r²SCAN+rVV10 supercell at one k-point, searched from several starting structures in PBEsol, corrected for its size, and set against HSE06's band edges, with the 4f electrons of Ho held in the core, as many as Ho³⁺ has", "program": "VASP 6.6.1, with our DFT code for the band edges and the permittivity, and pydefect 0.10.1 for the correction", "known_error": "This sort of defect wasn't checked systematically, but donors' levels deeper than 0.1 eV were 0.4 eV from measured ones on average, and anion vacancies' 0.6 eV; any level at which the 4f shell of Ho gains or loses an electron is missing, and so is any charge that needs one; formation energies were 0.5 eV off for Schottky and Frenkel pairs, nearly all in halides, and a like calculation of neutral oxygen vacancies was 0.8 eV off."}, "notes": ["Charges from +2 to −2 were calculated, in a supercell of 64 atoms whose images lie 13.7 Å apart. There, at one mean-value k-point, away from Γ, VASP relaxed 20 defect structures with PBEsol, and then, with r²SCAN+rVV10, the best at each charge that the defect held. A relaxation stops, often at its first step in the second functional, once it is predicted to gain under 4 meV more in the first or 8 meV in the second, and that gain is counted. One that runs out of steps may have up to 50 meV left. The size correction (after Kumagai and Oba) uses a static permittivity of 6.5 to 8.5 by axis. Of two sites it is on the one that is lowest at a charge of +2, by 1.85 eV in PBEsol. Its other charges were started only there, and on another site its levels may differ.", "The remaining notes are on the crystal's structure and ground state.", "The gap in r²SCAN+rVV10 is typically 20 to 30% too narrow, by our tests."], "caution": "Some of these results are doubtful; see the notes after them.", "structure": {"cell": {"a": 9.691, "b": 11.579, "c": 9.68}, "sites": [["Cs", "4c", 0.1577, 0.25, 0.0938], ["Cs", "8d", 0.0373, 0.5391, 0.2956], ["As", "4c", 0.2255, 0.25, 0.522], ["S", "4c", 0.018, 0.25, 0.4343], ["S", "4c", 0.2129, 0.25, 0.746], ["S", "8d", 0.1682, 0.5948, 0.9551]], "relaxed_in": "r²SCAN+rVV10", "starting_structure": "a calculated one from the Alexandria database"}, "values": {"host_band_gap_eV": 3.47, "stable_charges": [2, 1, 0], "further_charges_may_be_stable": true, "transition_levels": [{"charges": "+2/+1", "above_valence_band_eV": 1.74, "below_conduction_band_eV": 1.73}, {"charges": "+1/0", "above_valence_band_eV": 1.95, "below_conduction_band_eV": 1.52}], "formation_energy_with_fermi_level_at_valence_band_top_eV": {"+2": -1.4, "+1": 0.34, "0": 2.29}, "formation_energy_with_fermi_level_in_mid_gap_eV": 2.07, "growth_for_these_energies": {"favours_the_defect": "most", "chemical_potentials_from_elements_at_0_K_eV": {"Ho": -5.44, "Cs": -2.32}, "in_equilibrium_with": ["elemental As", "solid CsAsS₂ (structure by analogy)", "solid CsHo₃S₅ (structure by analogy)"]}, "unpaired_electrons_outside_4f_shells": {"+2": 0, "+1": 1, "0": 0}, "capture_of_a_carrier": {"charge_before": 1, "captures": "hole", "zero_phonon_line_eV": 1.74, "relaxation_energy_eV": 1.01, "mean_phonon_energy_meV": 27, "huang_rhys_factor": 37.2, "classical_barrier_to_nonradiative_capture_eV": 0.13, "emission_peak_if_radiative_eV": 0.73, "emission_width_at_300_K_eV": 0.56}}, "ground_state": {"method": "r²SCAN+rVV10", "program": "our DFT code", "energy_above_hull_meV_per_atom": 0, "magnetic_order": "none"}, "notes_on_the_results": {"notes": ["Aligned by the mean electrostatic potential, HSE06's valence-band top lies 0.44 eV below r²SCAN+rVV10's, and its conduction-band bottom 0.33 eV above r²SCAN+rVV10's, whose gap is 2.70 eV with the supercell's settings. Unless it is said below, a deep level stays put while those edges move, so its depth changes by that edge's shift.", "At a charge of +2, it has 6 S at 2.76 to 2.82 Å and 1 As at 3.54 Å, where Cs had 7 S at 3.47 to 3.62 Å, 1 As at 3.95 Å and 2 Cs at 4.05 to 4.12 Å (of which 2 Cs are now 4.49 Å away and 1 S is now 4.25 Å away), and lies 0.6 Å off the site, and 2 S atoms have moved 1.1 to 1.2 Å towards the defect's site. At a charge of +1, with one unpaired electron and 82% of the atoms' spin on three S and one As, it has 6 S at 2.63 to 2.92 Å and 1 As at 3.64 Å, where Cs had 7 S at 3.47 to 3.62 Å, 1 As at 3.95 Å and 2 Cs at 4.05 to 4.12 Å (of which 2 Cs are now 4.43 to 4.55 Å away and 1 S is now 4.32 Å away), and lies 0.7 Å off the site, and 3 S atoms have moved 1.0 to 1.2 Å towards the defect's site. At a charge of 0, it has 7 S at 2.62 to 2.99 Å and 1 As at 3.65 Å, where Cs had 7 S at 3.47 to 3.62 Å, 1 As at 3.95 Å and 2 Cs at 4.05 to 4.12 Å (of which 2 Cs are now 4.41 to 4.58 Å away), and lies 0.4 Å off the site, and 5 S atoms have moved 0.9 to 1.2 Å towards the defect's site, and two S have formed a bond of 2.12 Å. At a charge of −1, with one unpaired electron and 83% of the atoms' spin on three S and one As, it has 6 S at 2.65 to 2.91 Å and 1 As at 3.58 Å, where Cs had 7 S at 3.47 to 3.62 Å, 1 As at 3.95 Å and 2 Cs at 4.05 to 4.12 Å (of which 2 Cs are now 4.32 to 4.57 Å away and 1 S is now 4.49 Å away), and lies 0.8 Å off the site, and 3 S atoms have moved 1.1 to 1.4 Å towards the defect's site, and two S have formed a bond of 2.13 Å. At a charge of −2, it has 6 S at 2.56 to 3.05 Å, 1 As at 3.78 Å and 1 Cs at 4.20 Å, where Cs had 7 S at 3.47 to 3.62 Å, 1 As at 3.95 Å and 2 Cs at 4.05 to 4.12 Å (of which 1 Cs is now 4.66 Å away and 1 S is now 4.62 Å away), and lies 0.9 Å off the site, and 2 S atoms have moved 1.3 to 1.4 Å towards the defect's site, and two S have formed a bond of 2.11 Å.", "At a charge of +1 the defect can capture a hole from the valence-band top, which frees 1.74 eV. The atoms then move, by 5.5 amu^½ Å in mass-weighted distance, and give 1.01 eV to phonons, so the emission peaks at 0.73 eV. Of that relaxation, 0.16 eV is the correction for the cell's size, mostly for the ions' polarisation beyond it. The motion and its forces are only those within the cell. By the forces that set off that motion, the phonons' mean energy is 27 meV, and so the Huang–Rhys factor is 37. That makes the band 0.39 eV wide at half its height in the cold, and 0.56 eV at 300 K. The two states' parabolas cross 0.13 eV up, which is the classical barrier to capture without light. Any error in HSE06's gap passes into these energies. Stiff modes rule the phonons' mean energy, so the Huang–Rhys factor is a lower bound. This isn't the light of a transition within Ho's own d or f shells, which wasn't calculated. The hole is taken from its band's edge, though by this method it first traps itself in this crystal, by 0.51 eV, which would lower the zero-phonon line by as much. In our tests in GaN, this method's emission peaks were 0.15 to 0.9 eV too low.", "At a charge of −2 at least one starting structure didn't settle, or rearranged the whole cell, and is left out. The 4f electrons of Ho are held in the core, so any band edge, level or trapping that they would bring is left out.", "At a charge of −1, but for the move of the conduction-band bottom to HSE06's, electrons are bound hardly more deeply than in the perfect crystal, if at all, and may lie on the host. So that charge isn't counted. Whether a charge more negative than 0 is stable isn't known, since that turns on an energy that this method can't give.", "These numbers aren't settled, and are only for information. With the Fermi level at the valence-band top, the formation energy came out at 5.04 eV at a charge of −1 and 7.85 eV at −2. Counted from the valence-band top, the runs put the level (0/−1) at 2.75 eV and the level (−1/−2) at 2.81 eV.", "With the Fermi level less than 0.70 eV above the valence-band top its energy is below zero, so it would form until it had pushed the Fermi level back.", "The charge +1 is stable by only 0.10 eV, which is within this method's error, so it may not be stable at all. Only the nearest neighbours are listed, so longer bonds may be left out. HSE06 often makes so wide a gap too narrow, by a few tenths of an eV or, in the widest, by over 2 eV, so levels may lie further from one edge or both than is given, and one just inside the true gap may be missed. The edges' error also passes into the formation energies of charged states, and of those with a shallow or localised carrier."]}, "run_times": {"this_property": ["Our DFT code, r²SCAN single point (32 atoms, 8 k-points): 21 s on 4 vCPUs (Intel Xeon).", "Our DFT code, r²SCAN single point (32 atoms, 36 k-points): 8 s on 16 vCPUs (AMD EPYC).", "Our DFT code, r²SCAN single point with band energies, 3 runs (32 atoms): from 9 s (3×3×3 k-mesh, bands at 4 k-points) to 41 s (8 k-points, bands at 46 k-points) on 16 vCPUs, summing to 64 s.", "Our DFT code, HSE06 single point (32 atoms, 4 k-points): 92 s on 32 vCPUs (Intel Xeon).", "Our DFT code, r²SCAN DFPT Γ-point phonons, permittivity and Born charges with their ground state (32 atoms, 3×3×3 k-mesh, further k-points of its own for the field's response): 3.9 min on 16 vCPUs (Intel Xeon).", "pydefect, finite-size charge corrections, 21 runs: 2 to 4 s each on 4 vCPUs, summing to 55 s.", "Its runs, timed or not, include those on the perfect crystal, and any on an element, but not those behind its hull of competing phases."]}}